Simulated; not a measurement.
{"formula": "SiS2", "space_group": "Ibam", "property": "relaxed structure and formation energy", "method": {"name": "r²SCAN+rVV10", "program": "dft", "known_error": "On crystals of molecules or chains in our tests, it missed measured formation enthalpies by 0.07 eV per atom and volumes by 3% on average. Its competing phases and elements may have used one too. Put on one zero, their energies agreed within 0.13 meV per atom in nine of ten, but about one magnetic run in fifty ended in another state."}, "notes": ["A learned potential took the relaxation's first steps, and DFT finished it. No distortion of lower symmetry was looked for, except any that an order of spins or orbitals brings, so the crystal may be unstable against one.", "The hull is built from a list of measured and predicted phases of these elements, in the same method. Most of those were relaxed by a learned potential and then loosely by DFT, which in a few left the potential's cell as it was.", "The formation energy is relative to diamond Si and orthorhombic S₈.", "A real form can lie above another if it is made at high pressure or temperature. DFT can also misrank two forms, as r²SCAN puts rutile above anatase, and hcp Co above bcc.", "The gap in r²SCAN+rVV10 is typically 20 to 30% too narrow, by our tests."], "values": {"formation_energy_eV_per_atom": -0.747, "energy_above_hull_meV_per_atom": 7, "cohesive_energy_eV_per_atom": 4.4, "band_gap_eV": 3.09, "gap_is_direct": false, "least_direct_gap_eV": 3.43, "density_g_per_cm3": 2.1, "volume_Å3_per_atom": 24.33, "magnetic_order": "none", "dimensions_of_bonding": 1, "is_polar": false, "nearest_neighbours_Å": {"Si–S": 2.13}, "neighbours": {"Si": "4 S at 2.13 Å [SiS₄ tetrahedron, angles 99 to 116°]", "S": "2 Si at 2.13 Å (81° apart)"}, "shortest_distances_of_other_pairs_Å": {"Si–Si": 2.76}, "lowest_mixture_of_other_formulas": [{"formula": "SiS", "space_group": "Pmna", "share_of_atoms": 0.667, "formation_energy_eV_per_atom": -0.44, "structure_is_from": "the Materials Project"}, {"formula": "S", "share_of_atoms": 0.333}], "energy_above_that_mixture_meV_per_atom": -453}, "measured": ["Measured at an unlisted temperature: a = 5.600 Å, b = 9.550 Å and c = 5.530 Å (Zintl and Loosen, Zeitschrift für Physikalische Chemie, 1935; COD 1010272). Cells that old were often given in kX units, and so may be 0.2% too short. The relaxed volume is 1.3% smaller. In the measured cell, the relaxed fractional coordinates put every atom within 0.02 Å of its measured place.", "The measured melting point is 1363 K (quoted by Woitke et al., arXiv:1712.01010, 2017).", "The measured heat capacity is 20.54 J/(K·mol of atoms), at 298 K, by adiabatic calorimetry (quoted by Chandrasekharaiah and Margrave, Journal of Physical and Chemical Reference Data, 1994).", "Measured: cohesive energy 4.21 eV per atom (heats of formation).", "Measured: density 2.04 g/cm³ (orthorhombic).", "Measured: density 2.02 g/cm³ (orthorhombic).", "Measured: formation enthalpy -250.6 kJ/mol (298 K).", "Measured: formation enthalpy -250 kJ/mol (298 K, thermochemical tables).", "Measured: volume 24.96 Å³/atom (diffraction)."], "structure": {"cell": {"a": 5.537, "b": 9.543, "c": 5.524}, "sites": [["Si", "4a", 0, 0, 0.25], ["S", "8j", 0.211, 0.1184, 0]], "relaxed_in": "r²SCAN+rVV10", "before_relaxation": {"source": "a measured one from the Crystallography Open Database", "space_group": "Ibam", "cell": {"a": 5.6, "b": 9.55, "c": 5.53}, "sites": [["Si", "4a", 0, 0, 0.25], ["S", "8j", 0.208, 0.119, 0]]}}, "notes_on_the_results": {"notes": ["Through its 4 S, Si shares edges with 2 Si.", "The strongest bonds, judged by their lengths, form chains, and the shortest contact between those is S–S at 3.74 Å.", "The crystal lies 7 meV per atom above another structure of this formula, one from the Materials Project in space group P2_1/c, whose strongest bonds, judged by their lengths, form layers. That structure has a formation energy of −0.753 eV per atom and 22.9 Å³ per atom, and is listed with 12 atoms in its primitive cell. On its own mesh of k-points, that structure's gap is 3.4 eV in r²SCAN+rVV10.", "No moments survive from a start with parallel spins.", "The band gap is indirect, from a point near k = (0.55, 0, 0) to a point near k = (0, 1, 0.17). The least direct gap lies at the zone-boundary point k = (0, 1, 0). Here k is in the reciprocal axes of the conventional cell."]}, "run_times": {"relaxation_and_ground_state": ["r²SCAN+rVV10 single point (6 atoms, 72 k-points, spin-polarised): 4 s on 4 vCPUs (AMD EPYC 9R45).", "r²SCAN+rVV10 relaxation, 2 runs (6 atoms): 5 s (245 k-points, 2 steps) and 7 s (72 k-points, 9 steps) on 4 vCPUs (AMD EPYC 9R45).", "r²SCAN+rVV10 single point with band energies, 2 runs (6 atoms, 72 k-points): 5 s (bands at 18 k-points) and 6 s (bands at 97 k-points) on 4 vCPUs (AMD EPYC).", "Together these used 1.8 vCPU-minutes."]}}